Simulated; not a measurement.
{"series": "Permittivity and gap: anatase TiO₂ with n times 1 Ba for Ti and 1 O vacancy, in the lowest arrangement found, stress-free", "what_changes": "the share", "about": "These values are gathered from the members' own records, and the series may have further members that aren't given here. A pair of members is compared in the methods that have both. The methods disagree on it if two put it in opposite orders, each by more than any stated margin, and it's otherwise too close to tell if one is within that margin. Signs are counted likewise. A percentage is null where the mean size is within the margin. Agreement between methods doesn't show that they're right.", "quantities": [{"quantity": "1000 over the mean static permittivity", "methods_and_checks": [{"for": ["n = 0"], "about": "DFT in VASP at 0 K, in small ordered cells, from structures that the learned potential PET-MAD proposed. Each functional has its own relaxations. A ferroelectric cell's permittivity is that of one frozen domain. So a dopant or strain that makes it more polar can lower it here, and yet raise it at room temperature, by bringing the Curie point nearer. No such permittivity has a check against measurements. Of the checks against measurements that bear on such cells, r²SCAN+rVV10 passed 1 and missed 2, as the members' records say."}, {"for": ["n = 1 in 16 formula units, Ti₁₅BaO₃₁", "n = 1 in 12 formula units, Ti₁₁BaO₂₃", "n = 1 in 8 formula units, Ti₇BaO₁₅", "n = 2 in 8 formula units, Ti₆Ba₂O₁₄"], "about": "DFT in VASP at 0 K, in small ordered cells, from structures that the learned potential PET-MAD proposed. Each functional has its own relaxations. A ferroelectric cell's permittivity is that of one frozen domain. So a dopant or strain that makes it more polar can lower it here, and yet raise it at room temperature, by bringing the Curie point nearer. No such permittivity has a check against measurements. Of the checks against measurements that bear on such cells, r²SCAN+rVV10 passed 1 and missed 3, as the members' records say. It missed the check of changes with doping and alloying. A doped cell is one arrangement in one shape of cell, either of which can decide the sign of a change."}], "members": [{"member": "n = 0", "PBEsol": 19.3, "LDA": 22.4}, {"member": "n = 1 in 16 formula units, Ti₁₅BaO₃₁", "note": "By formal charges, its ions' shifts give a polarisation in µC/cm² of 16 in r²SCAN+rVV10, 16.1 in PBEsol and 16.1 in the LDA. Its own record lists a doubt.", "PBEsol": 20.0, "LDA": 14.8}, {"member": "n = 1 in 12 formula units, Ti₁₁BaO₂₃", "note": "By formal charges, its ions' shifts give a polarisation in µC/cm² of 14.9 in r²SCAN+rVV10, 14.2 in PBEsol and 15.7 in the LDA. Its own record lists a doubt.", "PBEsol": 25.3, "LDA": 28.2}, {"member": "n = 1 in 8 formula units, Ti₇BaO₁₅", "note": "Its own record lists a doubt.", "PBEsol": 7.9, "LDA": 26.6}, {"member": "n = 2 in 8 formula units, Ti₆Ba₂O₁₄", "note": "The anatase cell is at the edge of what counts as that phase, since in PBEsol and the LDA its bonds or its shape have changed by more than the search itself allowed. Its own record lists a doubt.", "PBEsol": 60.4, "LDA": 64.9}], "agreement": {"margin": 0.6, "all methods": {"on_each_member's_sign": {"agree": 5, "disagree": 0}, "on_each_pair's_order": {"agree": 7, "disagree": 3}}, "LDA against PBEsol": {"on_each_member's_sign": {"agree": 5, "disagree": 0}, "on_each_pair's_order": {"agree": 7, "disagree": 3}, "mean_difference": 4.8, "mean_absolute_difference_as_percent_of_the_mean_size": 25.9, "mean_absolute_difference_in_changes_between_members_as_percent_of_their_mean_size": 44.5}}}, {"quantity": "the permittivity between fields of ±1 MV/cm along the most polarisable axis", "methods_and_checks": [{"for": ["n = 0"], "about": "DFT in VASP at 0 K, in small ordered cells, from structures that the learned potential PET-MAD proposed. Each functional has its own relaxations. Of the checks against measurements that bear on such cells, r²SCAN+rVV10 passed none and missed 1, as the members' records say."}, {"for": ["n = 1 in 16 formula units, Ti₁₅BaO₃₁", "n = 1 in 12 formula units, Ti₁₁BaO₂₃", "n = 1 in 8 formula units, Ti₇BaO₁₅", "n = 2 in 8 formula units, Ti₆Ba₂O₁₄"], "about": "DFT in VASP at 0 K, in small ordered cells, from structures that the learned potential PET-MAD proposed. Each functional has its own relaxations. Of the checks against measurements that bear on such cells, r²SCAN+rVV10 passed none and missed 1, as the members' records say. A doped cell is one arrangement in one shape of cell, either of which can decide the sign of a change."}], "members": [{"member": "n = 0", "PBEsol": 62.6, "LDA": 53.1}, {"member": "n = 1 in 16 formula units, Ti₁₅BaO₃₁", "note": "The field switches it in r²SCAN+rVV10 and PBEsol. Its own record lists a doubt.", "PBEsol": 82.8, "LDA": 68.1}, {"member": "n = 1 in 12 formula units, Ti₁₁BaO₂₃", "note": "Its own record lists a doubt.", "PBEsol": 45.9, "LDA": 40.7}, {"member": "n = 1 in 8 formula units, Ti₇BaO₁₅", "note": "Its own record lists a doubt.", "PBEsol": 81.5, "LDA": 54.7}, {"member": "n = 2 in 8 formula units, Ti₆Ba₂O₁₄", "note": "The anatase cell is at the edge of what counts as that phase, since in PBEsol and the LDA its bonds or its shape have changed by more than the search itself allowed. Its own record lists a doubt.", "PBEsol": 18.7, "LDA": 17.2}], "agreement": {"margin": 2.0, "all methods": {"on_each_member's_sign": {"agree": 5, "disagree": 0}, "on_each_pair's_order": {"agree": 8, "disagree": 0, "too_close_to_tell": 2}}, "LDA against PBEsol": {"on_each_member's_sign": {"agree": 5, "disagree": 0}, "on_each_pair's_order": {"agree": 8, "disagree": 0, "too_close_to_tell": 2}, "mean_difference": -11.5, "mean_absolute_difference_as_percent_of_the_mean_size": 19.8, "mean_absolute_difference_in_changes_between_members_as_percent_of_their_mean_size": 36.7}}}, {"quantity": "the gap, in eV", "methods_and_checks": [{"for": ["n = 0"], "about": "DFT in VASP at 0 K, in small ordered cells, from structures that the learned potential PET-MAD proposed. Each functional has its own relaxations, but for the hybrids and any G₀W₀, which are on the r²SCAN+rVV10 structures. Of the checks against measurements that bear on such cells, HSE06 passed 1 and missed none, as the members' records say."}, {"for": ["n = 1 in 16 formula units, Ti₁₅BaO₃₁", "n = 1 in 12 formula units, Ti₁₁BaO₂₃", "n = 1 in 8 formula units, Ti₇BaO₁₅", "n = 2 in 8 formula units, Ti₆Ba₂O₁₄"], "about": "DFT in VASP at 0 K, in small ordered cells, from structures that the learned potential PET-MAD proposed. Each functional has its own relaxations, but for the hybrids and any G₀W₀, which are on the r²SCAN+rVV10 structures. Of the checks against measurements that bear on such cells, HSE06 passed 1 and missed none, as the members' records say. A doped cell is one arrangement in one shape of cell, either of which can decide the sign of a change."}], "members": [{"member": "n = 0", "PBEsol": 2.14, "LDA": 2.11, "HSE06": 3.69, "dielectric-dependent hybrid": 3.5, "G₀W₀": 3.91}, {"member": "n = 1 in 16 formula units, Ti₁₅BaO₃₁", "note": "Its own record lists a doubt.", "PBEsol": 2.22, "LDA": 2.18, "HSE06": 3.75, "dielectric-dependent hybrid": 3.66}, {"member": "n = 1 in 12 formula units, Ti₁₁BaO₂₃", "note": "Its own record lists a doubt.", "PBEsol": 2.65, "LDA": 2.64, "HSE06": 4.21, "dielectric-dependent hybrid": 4.18}, {"member": "n = 1 in 8 formula units, Ti₇BaO₁₅", "note": "Its own record lists a doubt.", "PBEsol": 2.09, "LDA": 2.09, "HSE06": 3.62, "dielectric-dependent hybrid": 3.72}, {"member": "n = 2 in 8 formula units, Ti₆Ba₂O₁₄", "note": "The anatase cell is at the edge of what counts as that phase, since in PBEsol and the LDA its bonds or its shape have changed by more than the search itself allowed. Its own record lists a doubt.", "PBEsol": 2.6, "LDA": 2.51}], "agreement": {"margin": 0.02, "all methods": {"on_each_member's_sign": {"agree": 5, "disagree": 0}, "on_each_pair's_order": {"agree": 8, "disagree": 2}}, "LDA against PBEsol": {"on_each_member's_sign": {"agree": 5, "disagree": 0}, "on_each_pair's_order": {"agree": 9, "disagree": 0, "too_close_to_tell": 1}, "mean_difference": -0.034, "mean_absolute_difference_as_percent_of_the_mean_size": 1.5, "mean_absolute_difference_in_changes_between_members_as_percent_of_their_mean_size": 13.3}, "HSE06 against PBEsol": {"on_each_member's_sign": {"agree": 4, "disagree": 0}, "on_each_pair's_order": {"agree": 6, "disagree": 0}, "mean_difference": 1.54, "mean_absolute_difference_as_percent_of_the_mean_size": 67.8, "mean_absolute_difference_in_changes_between_members_as_percent_of_their_mean_size": 6.3}, "dielectric-dependent hybrid against PBEsol": {"on_each_member's_sign": {"agree": 4, "disagree": 0}, "on_each_pair's_order": {"agree": 4, "disagree": 2}, "mean_difference": 1.49, "mean_absolute_difference_as_percent_of_the_mean_size": 65.5, "mean_absolute_difference_in_changes_between_members_as_percent_of_their_mean_size": 51.1}}}]}